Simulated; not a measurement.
{"material": "amorphous Ta₅₂Ga₂₆Ti₂₂ oxide", "nominal_atomic_percent": {"Ga": 8.31, "O": 68.05, "Ta": 16.61, "Ti": 7.03}, "how_its_cells_were_made": "The learned potential PET-MAD-S 1.6 cooled 6 melts of about 98 atoms (starting temperature 3800 to 4300 K) at 85 to 94 K/ps, with its pressure corrected to DFT's, to 45% of their starting temperature, and then to 300 K in a few ps. VASP, in r²SCAN+rVV10 without spin, then relaxed each glass's atoms and volume at 0 K. Springs kept the hot anions from pairing. So fast a quench leaves more disorder than a real glass has, and the composition may really crystallise or unmix.", "cell": "Number 5 of 6. One cell's values scatter about the glass's.", "atoms_in_the_cell": {"Ga": 8, "O": 66, "Ta": 16, "Ti": 7}, "structure": {"method": "A learned potential's quench, last relaxed in r²SCAN+rVV10 by our DFT code.", "cubic_cell_side_angstrom": 10.914, "positions_angstrom": {"Ga": [[5.42, 0.76, 9.09], [9.11, 7.86, 10.08], [7.25, 7.23, 7.65], [5.89, 4.65, 0.98], [3.26, 10.12, 8.72], [1.93, 9.82, 5.79], [7.52, 8.59, 4.8], [5.91, 6.06, 3.91]], "O": [[4.93, 2.37, 8.2], [5.16, 7.88, 0.44], [7.26, 7.19, 3.74], [7.11, 3.33, 6.77], [7.19, 1.31, 9.1], [3.22, 3.96, 4.08], [7.79, 2.27, 3.67], [4.95, 5.61, 2.34], [10.48, 0.39, 10.1], [10.03, 8.84, 8.82], [5.92, 10.16, 10.04], [8.88, 3.34, 8.61], [9.17, 0.15, 7.47], [4.73, 10.6, 7.65], [0.33, 4.35, 7.45], [7.61, 5.27, 1.29], [4.66, 2.15, 5.49], [8.43, 8.76, 0.64], [2.94, 8.82, 9.91], [2.27, 10.45, 1.3], [5.64, 0.55, 3.83], [6.85, 0.85, 6.4], [3.28, 0.17, 5.32], [1.47, 6.39, 3.61], [9.27, 2.9, 0.88], [5.87, 3.1, 1.99], [10.36, 0.51, 2.01], [6.16, 4.47, 4.87], [5.94, 9.35, 5.28], [0.13, 9.36, 6.41], [1.74, 10.44, 7.79], [6.24, 3.74, 10.24], [3.6, 0.61, 9.91], [3.64, 3.0, 0.03], [2.31, 3.01, 6.27], [7.33, 7.83, 9.38], [0.04, 4.18, 10.23], [4.55, 5.54, 10.52], [1.02, 1.33, 4.96], [10.32, 5.41, 2.13], [9.4, 6.07, 10.28], [8.75, 9.57, 3.8], [2.55, 4.04, 9.01], [3.19, 8.62, 6.41], [2.77, 7.51, 1.56], [3.46, 6.84, 8.47], [1.87, 6.05, 10.31], [4.2, 6.6, 4.54], [10.44, 6.89, 5.34], [1.71, 9.31, 3.99], [2.96, 1.72, 2.77], [5.01, 0.75, 1.26], [2.45, 5.87, 6.37], [0.28, 1.62, 7.79], [5.77, 7.07, 6.74], [9.35, 2.6, 5.99], [7.69, 0.16, 1.61], [8.85, 4.94, 4.41], [10.8, 8.76, 1.76], [8.81, 6.18, 7.7], [2.35, 4.7, 1.59], [4.75, 4.79, 7.62], [8.31, 8.35, 6.5], [0.34, 6.71, 8.14], [0.41, 3.95, 4.61], [1.33, 2.24, 0.58]], "Ta": [[3.11, 5.51, 3.14], [4.63, 3.84, 9.36], [9.89, 4.84, 8.7], [2.85, 2.03, 4.65], [1.68, 8.95, 2.22], [9.18, 9.94, 2.08], [6.5, 1.44, 2.46], [5.27, 0.07, 5.73], [8.1, 1.74, 7.58], [3.28, 1.22, 0.89], [1.99, 5.68, 8.13], [10.67, 5.51, 3.98], [10.15, 7.8, 6.91], [3.45, 7.18, 10.61], [10.79, 10.72, 8.34], [0.44, 2.66, 6.22]], "Ti": [[6.55, 8.81, 10.82], [9.22, 4.77, 0.85], [10.53, 1.64, 0.59], [1.87, 4.1, 10.86], [7.95, 3.51, 4.94], [5.36, 3.61, 6.39], [3.97, 7.05, 6.42]]}}, "density": {"method": "The volume that VASP's r²SCAN+rVV10 gave after the learned potential's quench.", "known_error": "It was 4% from the measured density (root mean square) in 45 oxide glasses and dense films.", "g_per_cm3": 6.19}, "thermal_conductivity": {"method": "Calculated by the harmonic theory of Allen and Feldman, in r²SCAN+rVV10 without spin, by our plane-wave PAW DFT code. That relaxed the cell's atoms again at its volume, to 0.003 eV/Å, and found its force constants by perturbation theory, at 500 eV and Γ. They were interpolated to 4×4×4 wavevectors, with the long-ranged forces of the Born charges. A mode's diffusivity sums its couplings to the others by the heat flux, and we gave that sum's delta function a Gaussian's standard deviation of 1.1 meV, which is four spacings of the lower half of the modes. The modes have Bose–Einstein statistics, and the structure is frozen at every temperature. Anharmonicity, the long free paths of sound waves, any electrons' heat and a film's interfaces are left out.", "known_error": "It usually reads low, and it failed its check on films. For about 55 bulk oxide glasses at room temperature, it gave a median 0.8 of the measured value, and 0.65 to 1.1 for eight in ten. About a quarter of those were measured as diffusivities, which we multiplied by our own heat capacities. For 19 oxide and nitride films the median was 0.8 too, but that range was 0.5 to 1.6, and it predicted the changes between one laboratory's films no better than assuming none. In–Zn and In–Ga–Zn oxides read 0.45 to 0.75, and no oxide of Hf or Zr could be checked. Other temperatures are nearly unchecked, and the cold values can be much lower still, as Si₃N₄'s was at 100 K.", "at_300_k_w_per_m_k": 0.743, "along_x_y_and_z_at_300_k_w_per_m_k": [0.744, 0.741, 0.743], "by_temperature_w_per_m_k": {"100 K": 0.39, "150 K": 0.527, "200 K": 0.623, "250 K": 0.692, "300 K": 0.743, "400 K": 0.809, "500 K": 0.848, "600 K": 0.872}}, "dielectric_response": {"method": "Perturbation theory in r²SCAN+rVV10 by our DFT code, on a shifted 2×2×2 mesh, with the ions' part from the harmonic modes at Γ. One soft mode can dominate that part in a cell.", "known_error": "These weren't themselves checked against measurements. In 356 oxide cells both constants were a median 2% above those of a method in VASP, whose static constant erred by about 25% against measured oxides. That one was 1.6 to 1.8 times too high for five of nine films with much La or Zr, and only 0.4 to 0.6 of the four highest measured constants, those of Nb₂O₅, SrTa₂O₆, LaLuO₃ and a bismuth borate.", "electronic_dielectric_constant": 4.16, "static_dielectric_constant": 17.7, "mean_born_charges_e": {"Ga": 3.43, "O": -2.38, "Ta": 6.11, "Ti": 4.59}}, "run_times": ["r²SCAN+rVV10 relaxation, perturbation theory with a field and Allen–Feldman sums in our DFT code (97 atoms): 529 s on 16 vCPUs (AMD EPYC)."]}